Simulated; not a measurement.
{"film": "amorphous In–Ga–Zn oxide (In:Ga:Zn = 1:3:2)", "defect": "one H in an oxygen vacancy", "method": "Plane-wave PAW DFT in VASP 6.6.1, with the potentials In_d, Ga_d_GW, Zn, O and H, at 450 eV, in a periodic amorphous cell of about 72 metal atoms, made self-consistent at the one k-point (¼, ¼, ¼). Each run begins with a rough one in PBEsol, which in a charged cell gives a BRMIX warning, as it starts from neutral atoms. Every run is a single point at a structure that r²SCAN relaxed in our DFT code, in a cell that a learned potential had quenched. A defect's structure is a minimum from a search about one site. It needn't be the lowest there, nor its charge the stable one. The cell has one defect for about 100 O, and a uniform background cancels any charge. Its O are matched to the perfect film's by the least movement, which also names any vacant site, and a distance from the defect is from the nearest of that site and its H. r²SCAN and LAK are meta-GGAs, and HSE06 is a screened hybrid. A quadrupole coupling, as NMR sees it, is C_Q = eQV_zz/h, where V_zz is the largest principal value in size of the electric field gradient at the nucleus, with the atoms at rest and no spin. η is that tensor's asymmetry, from 0 to 1, and near 1 the sign of C_Q means little. Q is 2.85783 for ²H, −25.58 for ¹⁷O, 772 for ¹¹⁵In, 107 for ⁷¹Ga and 122 for ⁶⁷Zn, in mb (Pyykkö, Mol. Phys. 116, 1328, 2018), the last good to 8%. The cores are frozen, so their polarisation is left out. The atoms described are any H, any hydroxyl's O, the nearest metal to any H on metal and, where electrons are trapped, the nearby metal or pair of metals whose spheres gain most s electrons in r²SCAN. Beside an H, those must also match the metals that hold the electrons in our DFT code. If that leaves no O or no metal, the most changed one is added, which is that within 4 Å whose 1s level the defect moves most, up or down. In, Ga and Zn count as bonded to O within 2.65, 2.35 and 2.5 Å, and to H within 2.45, 2.2 and 2.25, and H to O within 1.3.", "film's_making": "The film is modelled by 8 cubic, periodic and stoichiometric cells of 168 atoms, with no surface and no hydrogen of their own. A learned potential cooled each from a melt, at 10 K/ps from 1,900 to 700 K, at no pressure. r²SCAN relaxed the cells to zero pressure, though a cube keeps a shear stress of about 1 GPa, and aged them: it put a vacancy (neutral, and +2) or a proton at each O, or a hydride beside each metal atom, relaxed, undid that and relaxed again, and kept any form that was over 0.04 eV lower with no O–O or metal–metal bond. A wider search can still find lower ones. A sputtered or ALD film isn't made so, and its structure may differ.", "known_errors": "Against PySCF's r²SCAN with all electrons in 11 small molecules, the gradients at In, Ga and Zn were on average 10 to 12% too small with the usual potentials, and 2 to 4% with semicore ones, which free the next s and p shells. With either they were about 4% too small at O, and 3% too large at H. In four cells of amorphous InGaZnO₄, semicore potentials raised In's by 10%, Ga's by 9% and Zn's by 4%. No value here is corrected for that. In five defects' cells with the usual potentials, a cutoff of 600 eV or four k-points moved an element's in r²SCAN by under 1% on average. No larger cell was tried, and no second code has repeated a film.", "lab_check": "Against seven measured couplings of Zn, Ga and O in crystalline oxides and hydroxides, r²SCAN's median miss was 20%, which misses our bar of 15%, LAK's 20% and HSE06's 18%. r²SCAN's were 20 to 26% too small at three Ga, 43% at the one Zn, and up to 17% too large at three O. With semicore potentials, which we tried afterwards, its median miss was 18%. We found none at In or H, or in a film.", "series": "Quadrupole couplings: single H atoms in oxygen vacancies in amorphous In–Ga–Zn oxide (In:Ga:Zn = 1:3:2)", "cell": {"name": "cell 1, site 116", "atoms_with_no_defect": "In12 Ga36 Zn24 O96", "side_Å": 12.82, "film's_density_g/cm³": 5.48}, "charge": "−1", "hydrogen_is": "H on metal", "metals_about_the_vacant_site_in_the_perfect_film": "InGa3", "atoms_within_4_Å_of_the_defect_or_described_below,_by_their_numbers_in_this_cell,_xyz_in_Å": "the vacant site: -0.27 0.58 -0.14; H 167: 0.00 0.00 0.00; Ga 21: -0.14 -0.72 -1.39; In 5: -1.56 2.31 -0.56; Ga 15: -1.53 0.85 1.64; Ga 34: 1.89 1.27 -0.99; O 132: 0.79 2.70 -0.71; O 154: 2.42 0.27 0.47; O 136: -1.57 0.01 -2.27; Ga 46: 1.64 -0.10 2.05; O 137: -1.86 -0.95 1.63; O 98: 0.12 -2.50 -0.98; O 163: 1.18 0.22 -2.42; Zn 49: -0.81 -2.44 0.92; O 145: 0.22 0.99 2.55; O 164: 0.86 -1.83 2.18; O 96: -1.37 2.81 -2.91; In 4: -0.47 0.89 -3.93; O 74: 3.13 -1.91 -1.33; Ga 47: 1.87 -3.23 -1.25; O 91: -3.48 2.55 -1.41; O 126: -1.45 4.37 0.15", "about_this_form": ["Its H is bonded as at charge +1, and metals nearby trap the two further electrons. Except in Ga-rich films with no In, such forms nearly always lie over their site's form at +1 in HSE06, even with the Fermi level at the conduction edge.", "The film doesn't go back once this defect is undone, so its changes include a lasting rearrangement."], "nuclei": [{"nucleus": "²H of atom 167", "is": "an H on metal", "neighbours_(and_how_many_O_each_metal_has)": "Ga at 1.57 Å (3 O); nearest O at 2.48 and 2.65 Å", "C_Q_MHz": {"r²SCAN": 0.074, "LAK": 0.077, "HSE06": 0.075}, "η": {"r²SCAN": 0.06, "LAK": 0.06, "HSE06": 0.06}}, {"nucleus": "¹⁷O of atom 91", "is": "the most changed O within 4 Å", "neighbours_(and_how_many_O_each_metal_has)": "Ga at 1.79 Å (4 O), Zn at 1.87 Å (5 O), In at 2.12 Å (4 O)", "from_the_defect_Å": 3.97, "in_the_perfect_film": "Ga at 1.82 Å (4 O), Zn at 1.85 Å (4 O), In at 2.17 Å (6 O)", "moved_from_there_Å": 0.46, "in_the_perfect_film_in_r²SCAN": {"C_Q_MHz": 5.34, "η": 0.25}, "C_Q_MHz": {"r²SCAN": 4.25, "LAK": 3.89, "HSE06": 4.47}, "η": {"r²SCAN": 0.28, "LAK": 0.31, "HSE06": 0.28}}, {"nucleus": "⁷¹Ga of atom 21", "is": "the nearest metal to an H on metal", "neighbours": "O at 1.83, 1.85 and 1.92 Å; H at 1.57 Å; nearest metal Ga at 2.88 Å", "from_the_defect_Å": 1.57, "in_the_perfect_film": "O at 1.81, 1.82, 1.87 and 1.91 Å; nearest metal Ga at 2.85 Å", "moved_from_there_Å": 0.19, "in_the_perfect_film_in_r²SCAN": {"C_Q_MHz": -21.7, "η": 0.5}, "C_Q_MHz": {"r²SCAN": 20.6, "LAK": 20.6, "HSE06": 21.0}, "η": {"r²SCAN": 0.47, "LAK": 0.46, "HSE06": 0.48}}, {"nucleus": "¹¹⁵In of atom 5", "is": "a metal with a share of the trapped electrons", "neighbours": "O at 2.12, 2.18, 2.38 and 2.42 Å; nearest metal Ga at 2.64 Å", "from_the_defect_Å": 2.2, "in_the_perfect_film": "O at 2.16, 2.17, 2.17, 2.22, 2.25 and 2.30 Å; nearest metal Ga at 3.02 Å", "moved_from_there_Å": 0.26, "s_electrons_gained_in_r²SCAN": 0.15, "in_the_perfect_film_in_r²SCAN": {"C_Q_MHz": 122, "η": 0.24}, "C_Q_MHz": {"r²SCAN": -311, "LAK": -319, "HSE06": -331}, "η": {"r²SCAN": 0.68, "LAK": 0.66, "HSE06": 0.68}}, {"nucleus": "⁷¹Ga of atom 15", "is": "a metal with a share of the trapped electrons", "neighbours": "O at 1.83, 1.97 and 2.02 Å; nearest metal In at 2.64 Å", "from_the_defect_Å": 2.2, "in_the_perfect_film": "O at 1.79, 1.82, 1.86 and 1.86 Å; nearest metal Ga at 3.01 Å", "moved_from_there_Å": 0.61, "s_electrons_gained_in_r²SCAN": 0.09, "in_the_perfect_film_in_r²SCAN": {"C_Q_MHz": -17.8, "η": 0.69}, "C_Q_MHz": {"r²SCAN": -31.5, "LAK": -33.0, "HSE06": -32.4}, "η": {"r²SCAN": 0.37, "LAK": 0.37, "HSE06": 0.37}}], "other_atoms_within_4_Å": {"columns": "the atom (and its neighbours), its distance from the defect in Å, C_Q in MHz in the perfect film in r²SCAN, the same here in r²SCAN, LAK and HSE06, and η here in r²SCAN", "rows": ["Ga 34 (4 O, was 5 O) 2.42 -14.5 14.0 14.2 14.6 0.91", "O 132 (InGa2) 2.44 4.85 5.45 5.07 5.67 0.69", "O 154 (Ga2Zn) 2.48 -5.31 5.28 4.95 5.43 0.94", "O 136 (InGaZn) 2.56 4.86 3.78 3.64 3.96 0.38", "Ga 46 (4 O) 2.63 16.8 14.5 14.4 14.9 0.85", "O 137 (GaZn2) 2.65 3.49 -3.06 -2.87 -3.22 0.85", "O 98 (Ga2Zn) 2.69 5.24 4.53 4.27 4.71 0.64", "O 163 (InGa2Zn) 2.70 1.93 1.92 1.80 2.05 0.69", "Zn 49 (5 O) 2.73 -20.1 -20.3 -20.7 -20.9 0.66", "O 145 (Ga3) 2.74 5.87 6.06 5.68 6.28 0.32", "O 164 (Ga2Zn2) 2.98 3.67 3.86 3.73 3.96 0.23", "O 96 (In3Ga) 3.72 2.43 -2.62 -2.56 -2.66 0.43", "In 4 (6 O) 3.81 199 -172 -169 -183 0.91", "O 74 (GaZn2) 3.90 5.62 5.64 5.26 5.79 0.88", "Ga 47 (4 O) 3.94 -19.9 -17.1 -17.1 -18.0 0.56", "O 126 (InZn3) 3.98 1.46 1.89 1.83 1.94 0.43"]}, "run_times": ["r²SCAN ground state, with core levels and field gradients, in VASP, 2 runs (168 atoms): 688 to 764 s each on 16 vCPUs (AMD EPYC).", "LAK ground state, with core levels and field gradients, in VASP (168 atoms): 950 s on 16 vCPUs (AMD EPYC).", "HSE06 ground state, with core levels and field gradients, in VASP (168 atoms): 3,806 s on 16 vCPUs (AMD EPYC)."]}